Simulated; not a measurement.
{"series": "dissociative adsorption, as the site changes (reaction: AsH₂C(CH₃)₃(g) → AsHC(CH₃)₃* + H*; crystal: Si; face: (001)-2×1 with rebonded SB steps; cover of the other sites: H)", "what_changes": "the site", "about": "These values are gathered from the members' own records, and the series may have further members that aren't given here. A pair of members is compared in the methods that have both. The methods disagree on it if two put it in opposite orders, each by more than any stated margin, and it's otherwise too close to tell if one is within that margin. Signs are counted likewise. A percentage is null where the mean size is within the margin. Agreement between methods doesn't show that they're right.", "quantities": [{"quantity": "the barrier from the lowest earlier minimum on the surface to the saddle, in eV", "methods_and_checks": [{"for": ["at the two atoms of the upper terrace's last dimer (bare Si and bare Si)"], "about": "Plane-wave PAW DFT on slabs in the DFT code, with no zero-point terms. A learned potential proposed the structures, r²SCAN+rVV10 converged them, and any other method is a single point on those. This sort of step missed our check against measurements. Against 3 measured activation energies of hydrides' and HCl's sticking on Si(001) and Ge(001), with zero-point terms added and the lowest of our mechanisms for each, r²SCAN+rVV10 was off by 0.33 eV on average (98% of their mean size), and too low in each. On the same structures the error was 0.26 eV (77%) in HSE06-D3(BJ), 0.21 eV (62%) in rev-vdW-DF2, 0.19 eV (57%) in RPBE. An apparent activation energy of sticking is only a rough measure of the saddle's energy from the gas. RPBE has no dispersion term, so can put a state that dispersion binds, as it does a large adsorbed molecule, far too high. The methods' agreement is therefore also counted without it. A value “on a cluster” is a hybrid's on the slab, corrected to the named method on a cluster that is cut from it, and so isn't independent of that hybrid's."}, {"for": ["at two neighbouring rebonded atoms at a step's foot (bare Si and bare Si)"], "about": "Plane-wave PAW DFT on slabs in the DFT code, with no zero-point terms. A learned potential proposed the structures, r²SCAN+rVV10 converged them, and any other method is a single point on those. This sort of step missed our check against measurements. Against 3 measured activation energies of hydrides' and HCl's sticking on Si(001) and Ge(001), with zero-point terms added and the lowest of our mechanisms for each, r²SCAN+rVV10 was off by 0.33 eV on average (98% of their mean size), and too low in each. On the same structures the error was 0.26 eV (77%) in HSE06-D3(BJ), 0.21 eV (62%) in rev-vdW-DF2, 0.19 eV (57%) in RPBE. An apparent activation energy of sticking is only a rough measure of the saddle's energy from the gas. RPBE has no dispersion term, so can put a state that dispersion binds, as it does a large adsorbed molecule, far too high. The methods' agreement is therefore also counted without it."}], "members": [{"member": "at the two atoms of the upper terrace's last dimer (bare Si and bare Si)", "r²SCAN+rVV10": 0.47, "HSE06-D3(BJ)": 0.54, "rev-vdW-DF2": 0.45, "RPBE": 0.37, "ωB97M-V on a cluster": 0.76}, {"member": "at two neighbouring rebonded atoms at a step's foot (bare Si and bare Si)", "note": "Its own record lists a doubt.", "r²SCAN+rVV10": 0.07, "HSE06-D3(BJ)": 0.07, "rev-vdW-DF2": 0.08, "RPBE": 0.09}], "agreement": {"margin": 0.03, "all methods but RPBE and ωB97M-V on a cluster": {"on_each_member's_sign": {"agree": 2, "disagree": 0}, "on_each_pair's_order": {"agree": 1, "disagree": 0}}, "all methods": {"on_each_member's_sign": {"agree": 2, "disagree": 0}, "on_each_pair's_order": {"agree": 1, "disagree": 0}}, "HSE06-D3(BJ) against r²SCAN+rVV10": {"on_each_member's_sign": {"agree": 2, "disagree": 0}, "on_each_pair's_order": {"agree": 1, "disagree": 0}, "mean_difference": 0.035, "mean_absolute_difference_as_percent_of_the_mean_size": 13.0, "mean_absolute_difference_in_changes_between_members_as_percent_of_their_mean_size": 17.5}, "rev-vdW-DF2 against r²SCAN+rVV10": {"on_each_member's_sign": {"agree": 2, "disagree": 0}, "on_each_pair's_order": {"agree": 1, "disagree": 0}, "mean_difference": -0.005, "mean_absolute_difference_as_percent_of_the_mean_size": 5.6, "mean_absolute_difference_in_changes_between_members_as_percent_of_their_mean_size": 7.5}, "RPBE against r²SCAN+rVV10": {"on_each_member's_sign": {"agree": 2, "disagree": 0}, "on_each_pair's_order": {"agree": 1, "disagree": 0}, "mean_difference": -0.04, "mean_absolute_difference_as_percent_of_the_mean_size": 22.2, "mean_absolute_difference_in_changes_between_members_as_percent_of_their_mean_size": 30.0}}}, {"quantity": "the largest rise on the whole way from the reactants to the products, any desorption included, in eV", "methods_and_checks": [{"for": ["at the two atoms of the upper terrace's last dimer (bare Si and bare Si)"], "about": "Plane-wave PAW DFT on slabs in the DFT code, with no zero-point terms. A learned potential proposed the structures, r²SCAN+rVV10 converged them, and any other method is a single point on those. This sort of step missed our check against measurements. Against 3 measured activation energies of hydrides' and HCl's sticking on Si(001) and Ge(001), with zero-point terms added and the lowest of our mechanisms for each, r²SCAN+rVV10 was off by 0.33 eV on average (98% of their mean size), and too low in each. On the same structures the error was 0.26 eV (77%) in HSE06-D3(BJ), 0.21 eV (62%) in rev-vdW-DF2, 0.19 eV (57%) in RPBE. An apparent activation energy of sticking is only a rough measure of the saddle's energy from the gas. RPBE has no dispersion term, so can put a state that dispersion binds, as it does a large adsorbed molecule, far too high. The methods' agreement is therefore also counted without it. A value “on a cluster” is a hybrid's on the slab, corrected to the named method on a cluster that is cut from it, and so isn't independent of that hybrid's."}, {"for": ["at two neighbouring rebonded atoms at a step's foot (bare Si and bare Si)"], "about": "Plane-wave PAW DFT on slabs in the DFT code, with no zero-point terms. A learned potential proposed the structures, r²SCAN+rVV10 converged them, and any other method is a single point on those. This sort of step missed our check against measurements. Against 3 measured activation energies of hydrides' and HCl's sticking on Si(001) and Ge(001), with zero-point terms added and the lowest of our mechanisms for each, r²SCAN+rVV10 was off by 0.33 eV on average (98% of their mean size), and too low in each. On the same structures the error was 0.26 eV (77%) in HSE06-D3(BJ), 0.21 eV (62%) in rev-vdW-DF2, 0.19 eV (57%) in RPBE. An apparent activation energy of sticking is only a rough measure of the saddle's energy from the gas. RPBE has no dispersion term, so can put a state that dispersion binds, as it does a large adsorbed molecule, far too high. The methods' agreement is therefore also counted without it."}], "members": [{"member": "at the two atoms of the upper terrace's last dimer (bare Si and bare Si)", "r²SCAN+rVV10": 0.47, "HSE06-D3(BJ)": 0.54, "rev-vdW-DF2": 0.45, "RPBE": 0.37, "ωB97M-V on a cluster": 0.76}, {"member": "at two neighbouring rebonded atoms at a step's foot (bare Si and bare Si)", "note": "Its own record lists a doubt.", "r²SCAN+rVV10": 0.07, "HSE06-D3(BJ)": 0.07, "rev-vdW-DF2": 0.08, "RPBE": 0.09}], "agreement": {"margin": 0.03, "all methods but RPBE and ωB97M-V on a cluster": {"on_each_member's_sign": {"agree": 2, "disagree": 0}, "on_each_pair's_order": {"agree": 1, "disagree": 0}}, "all methods": {"on_each_member's_sign": {"agree": 2, "disagree": 0}, "on_each_pair's_order": {"agree": 1, "disagree": 0}}, "HSE06-D3(BJ) against r²SCAN+rVV10": {"on_each_member's_sign": {"agree": 2, "disagree": 0}, "on_each_pair's_order": {"agree": 1, "disagree": 0}, "mean_difference": 0.035, "mean_absolute_difference_as_percent_of_the_mean_size": 13.0, "mean_absolute_difference_in_changes_between_members_as_percent_of_their_mean_size": 17.5}, "rev-vdW-DF2 against r²SCAN+rVV10": {"on_each_member's_sign": {"agree": 2, "disagree": 0}, "on_each_pair's_order": {"agree": 1, "disagree": 0}, "mean_difference": -0.005, "mean_absolute_difference_as_percent_of_the_mean_size": 5.6, "mean_absolute_difference_in_changes_between_members_as_percent_of_their_mean_size": 7.5}, "RPBE against r²SCAN+rVV10": {"on_each_member's_sign": {"agree": 2, "disagree": 0}, "on_each_pair's_order": {"agree": 1, "disagree": 0}, "mean_difference": -0.04, "mean_absolute_difference_as_percent_of_the_mean_size": 22.2, "mean_absolute_difference_in_changes_between_members_as_percent_of_their_mean_size": 30.0}}}, {"quantity": "the saddle's energy from the gas, in eV", "methods_and_checks": [{"for": ["at the two atoms of the upper terrace's last dimer (bare Si and bare Si)"], "about": "Plane-wave PAW DFT on slabs in the DFT code, with no zero-point terms. A learned potential proposed the structures, r²SCAN+rVV10 converged them, and any other method is a single point on those. This sort of step missed our check against measurements. Against 3 measured activation energies of hydrides' and HCl's sticking on Si(001) and Ge(001), with zero-point terms added and the lowest of our mechanisms for each, r²SCAN+rVV10 was off by 0.33 eV on average (98% of their mean size), and too low in each. On the same structures the error was 0.26 eV (77%) in HSE06-D3(BJ), 0.21 eV (62%) in rev-vdW-DF2, 0.19 eV (57%) in RPBE. An apparent activation energy of sticking is only a rough measure of the saddle's energy from the gas. RPBE has no dispersion term, so can put a state that dispersion binds, as it does a large adsorbed molecule, far too high. The methods' agreement is therefore also counted without it. A value “on a cluster” is a hybrid's on the slab, corrected to the named method on a cluster that is cut from it, and so isn't independent of that hybrid's."}, {"for": ["at two neighbouring rebonded atoms at a step's foot (bare Si and bare Si)"], "about": "Plane-wave PAW DFT on slabs in the DFT code, with no zero-point terms. A learned potential proposed the structures, r²SCAN+rVV10 converged them, and any other method is a single point on those. This sort of step missed our check against measurements. Against 3 measured activation energies of hydrides' and HCl's sticking on Si(001) and Ge(001), with zero-point terms added and the lowest of our mechanisms for each, r²SCAN+rVV10 was off by 0.33 eV on average (98% of their mean size), and too low in each. On the same structures the error was 0.26 eV (77%) in HSE06-D3(BJ), 0.21 eV (62%) in rev-vdW-DF2, 0.19 eV (57%) in RPBE. An apparent activation energy of sticking is only a rough measure of the saddle's energy from the gas. RPBE has no dispersion term, so can put a state that dispersion binds, as it does a large adsorbed molecule, far too high. The methods' agreement is therefore also counted without it."}], "members": [{"member": "at the two atoms of the upper terrace's last dimer (bare Si and bare Si)", "r²SCAN+rVV10": -0.71, "HSE06-D3(BJ)": -0.86, "rev-vdW-DF2": -0.62, "RPBE": -0.02, "ωB97M-V on a cluster": -0.55}, {"member": "at two neighbouring rebonded atoms at a step's foot (bare Si and bare Si)", "note": "Its own record lists a doubt.", "r²SCAN+rVV10": -1.2, "HSE06-D3(BJ)": -1.47, "rev-vdW-DF2": -1.26, "RPBE": -0.36}], "agreement": {"margin": 0.03, "all methods but RPBE and ωB97M-V on a cluster": {"on_each_member's_sign": {"agree": 2, "disagree": 0}, "on_each_pair's_order": {"agree": 1, "disagree": 0}}, "all methods": {"on_each_member's_sign": {"agree": 1, "disagree": 0, "too_close_to_tell": 1}, "on_each_pair's_order": {"agree": 1, "disagree": 0}}, "HSE06-D3(BJ) against r²SCAN+rVV10": {"on_each_member's_sign": {"agree": 2, "disagree": 0}, "on_each_pair's_order": {"agree": 1, "disagree": 0}, "mean_difference": -0.21, "mean_absolute_difference_as_percent_of_the_mean_size": 22.0, "mean_absolute_difference_in_changes_between_members_as_percent_of_their_mean_size": 24.5}, "rev-vdW-DF2 against r²SCAN+rVV10": {"on_each_member's_sign": {"agree": 2, "disagree": 0}, "on_each_pair's_order": {"agree": 1, "disagree": 0}, "mean_difference": 0.015, "mean_absolute_difference_as_percent_of_the_mean_size": 7.9, "mean_absolute_difference_in_changes_between_members_as_percent_of_their_mean_size": 30.6}, "RPBE against r²SCAN+rVV10": {"on_each_member's_sign": {"agree": 1, "disagree": 0, "too_close_to_tell": 1}, "on_each_pair's_order": {"agree": 1, "disagree": 0}, "mean_difference": 0.765, "mean_absolute_difference_as_percent_of_the_mean_size": 80.1, "mean_absolute_difference_in_changes_between_members_as_percent_of_their_mean_size": 30.6}}}, {"quantity": "the adsorption energy, in eV", "methods_and_checks": [{"for": ["at the two atoms of the upper terrace's last dimer (bare Si and bare Si)"], "about": "Plane-wave PAW DFT on slabs in the DFT code, with no zero-point terms. A learned potential proposed the structures, r²SCAN+rVV10 converged them, and any other method is a single point on those. This sort of step missed our check against measurements. Against 3 measured activation energies of hydrides' and HCl's sticking on Si(001) and Ge(001), with zero-point terms added and the lowest of our mechanisms for each, r²SCAN+rVV10 was off by 0.33 eV on average (98% of their mean size), and too low in each. On the same structures the error was 0.26 eV (77%) in HSE06-D3(BJ), 0.21 eV (62%) in rev-vdW-DF2, 0.19 eV (57%) in RPBE. An apparent activation energy of sticking is only a rough measure of the saddle's energy from the gas. RPBE has no dispersion term, so can put a state that dispersion binds, as it does a large adsorbed molecule, far too high. The methods' agreement is therefore also counted without it. A value “on a cluster” is a hybrid's on the slab, corrected to the named method on a cluster that is cut from it, and so isn't independent of that hybrid's."}, {"for": ["at two neighbouring rebonded atoms at a step's foot (bare Si and bare Si)"], "about": "Plane-wave PAW DFT on slabs in the DFT code, with no zero-point terms. A learned potential proposed the structures, r²SCAN+rVV10 converged them, and any other method is a single point on those. This sort of step missed our check against measurements. Against 3 measured activation energies of hydrides' and HCl's sticking on Si(001) and Ge(001), with zero-point terms added and the lowest of our mechanisms for each, r²SCAN+rVV10 was off by 0.33 eV on average (98% of their mean size), and too low in each. On the same structures the error was 0.26 eV (77%) in HSE06-D3(BJ), 0.21 eV (62%) in rev-vdW-DF2, 0.19 eV (57%) in RPBE. An apparent activation energy of sticking is only a rough measure of the saddle's energy from the gas. RPBE has no dispersion term, so can put a state that dispersion binds, as it does a large adsorbed molecule, far too high. The methods' agreement is therefore also counted without it."}], "members": [{"member": "at the two atoms of the upper terrace's last dimer (bare Si and bare Si)", "r²SCAN+rVV10": -1.18, "HSE06-D3(BJ)": -1.4, "rev-vdW-DF2": -1.08, "RPBE": -0.39, "ωB97M-V on a cluster": -1.31}, {"member": "at two neighbouring rebonded atoms at a step's foot (bare Si and bare Si)", "note": "Its own record lists a doubt.", "r²SCAN+rVV10": -1.27, "HSE06-D3(BJ)": -1.55, "rev-vdW-DF2": -1.34, "RPBE": -0.45}], "agreement": {"margin": 0.03, "all methods but RPBE and ωB97M-V on a cluster": {"on_each_member's_sign": {"agree": 2, "disagree": 0}, "on_each_pair's_order": {"agree": 1, "disagree": 0}}, "all methods": {"on_each_member's_sign": {"agree": 2, "disagree": 0}, "on_each_pair's_order": {"agree": 1, "disagree": 0}}, "HSE06-D3(BJ) against r²SCAN+rVV10": {"on_each_member's_sign": {"agree": 2, "disagree": 0}, "on_each_pair's_order": {"agree": 1, "disagree": 0}, "mean_difference": -0.25, "mean_absolute_difference_as_percent_of_the_mean_size": 20.4, "mean_absolute_difference_in_changes_between_members_as_percent_of_their_mean_size": 66.7}, "rev-vdW-DF2 against r²SCAN+rVV10": {"on_each_member's_sign": {"agree": 2, "disagree": 0}, "on_each_pair's_order": {"agree": 1, "disagree": 0}, "mean_difference": 0.015, "mean_absolute_difference_as_percent_of_the_mean_size": 6.9, "mean_absolute_difference_in_changes_between_members_as_percent_of_their_mean_size": 188.9}, "RPBE against r²SCAN+rVV10": {"on_each_member's_sign": {"agree": 2, "disagree": 0}, "on_each_pair's_order": {"agree": 1, "disagree": 0}, "mean_difference": 0.805, "mean_absolute_difference_as_percent_of_the_mean_size": 65.7, "mean_absolute_difference_in_changes_between_members_as_percent_of_their_mean_size": 33.3}}}, {"quantity": "the reaction energy, in eV", "methods_and_checks": [{"for": ["at the two atoms of the upper terrace's last dimer (bare Si and bare Si)"], "about": "Plane-wave PAW DFT on slabs in the DFT code, with no zero-point terms. A learned potential proposed the structures, r²SCAN+rVV10 converged them, and any other method is a single point on those. This sort of step missed our check against measurements. Against 3 measured activation energies of hydrides' and HCl's sticking on Si(001) and Ge(001), with zero-point terms added and the lowest of our mechanisms for each, r²SCAN+rVV10 was off by 0.33 eV on average (98% of their mean size), and too low in each. On the same structures the error was 0.26 eV (77%) in HSE06-D3(BJ), 0.21 eV (62%) in rev-vdW-DF2, 0.19 eV (57%) in RPBE. An apparent activation energy of sticking is only a rough measure of the saddle's energy from the gas. RPBE has no dispersion term, so can put a state that dispersion binds, as it does a large adsorbed molecule, far too high. The methods' agreement is therefore also counted without it. A value “on a cluster” is a hybrid's on the slab, corrected to the named method on a cluster that is cut from it, and so isn't independent of that hybrid's."}, {"for": ["at two neighbouring rebonded atoms at a step's foot (bare Si and bare Si)"], "about": "Plane-wave PAW DFT on slabs in the DFT code, with no zero-point terms. A learned potential proposed the structures, r²SCAN+rVV10 converged them, and any other method is a single point on those. This sort of step missed our check against measurements. Against 3 measured activation energies of hydrides' and HCl's sticking on Si(001) and Ge(001), with zero-point terms added and the lowest of our mechanisms for each, r²SCAN+rVV10 was off by 0.33 eV on average (98% of their mean size), and too low in each. On the same structures the error was 0.26 eV (77%) in HSE06-D3(BJ), 0.21 eV (62%) in rev-vdW-DF2, 0.19 eV (57%) in RPBE. An apparent activation energy of sticking is only a rough measure of the saddle's energy from the gas. RPBE has no dispersion term, so can put a state that dispersion binds, as it does a large adsorbed molecule, far too high. The methods' agreement is therefore also counted without it."}], "members": [{"member": "at the two atoms of the upper terrace's last dimer (bare Si and bare Si)", "r²SCAN+rVV10": -2.71, "HSE06-D3(BJ)": -2.84, "rev-vdW-DF2": -2.52, "RPBE": -1.79}, {"member": "at two neighbouring rebonded atoms at a step's foot (bare Si and bare Si)", "note": "Its own record lists a doubt.", "r²SCAN+rVV10": -2.94, "HSE06-D3(BJ)": -3.12, "rev-vdW-DF2": -2.9, "RPBE": -1.97}], "agreement": {"margin": 0.03, "all methods but RPBE": {"on_each_member's_sign": {"agree": 2, "disagree": 0}, "on_each_pair's_order": {"agree": 1, "disagree": 0}}, "all methods": {"on_each_member's_sign": {"agree": 2, "disagree": 0}, "on_each_pair's_order": {"agree": 1, "disagree": 0}}, "HSE06-D3(BJ) against r²SCAN+rVV10": {"on_each_member's_sign": {"agree": 2, "disagree": 0}, "on_each_pair's_order": {"agree": 1, "disagree": 0}, "mean_difference": -0.155, "mean_absolute_difference_as_percent_of_the_mean_size": 5.5, "mean_absolute_difference_in_changes_between_members_as_percent_of_their_mean_size": 21.7}, "rev-vdW-DF2 against r²SCAN+rVV10": {"on_each_member's_sign": {"agree": 2, "disagree": 0}, "on_each_pair's_order": {"agree": 1, "disagree": 0}, "mean_difference": 0.115, "mean_absolute_difference_as_percent_of_the_mean_size": 4.1, "mean_absolute_difference_in_changes_between_members_as_percent_of_their_mean_size": 65.2}, "RPBE against r²SCAN+rVV10": {"on_each_member's_sign": {"agree": 2, "disagree": 0}, "on_each_pair's_order": {"agree": 1, "disagree": 0}, "mean_difference": 0.945, "mean_absolute_difference_as_percent_of_the_mean_size": 33.5, "mean_absolute_difference_in_changes_between_members_as_percent_of_their_mean_size": 21.7}}}]}